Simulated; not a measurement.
{"formula": "La3Au4Ge4", "space_group": "C2/m", "property": "orbital make-up of the electronic states", "method": {"name": "r²SCAN, with Löwdin's projections of the states", "program": "our DFT code", "known_error": "In our tests on 61 crystals, our DFT code and VASP agreed within 0.05 eV on a centre and 1 point on a share nine times in ten, but another choice of orbitals often changes a share by 10 to 60% of itself, and typically moves a centre by 0.1 eV, or by 0.3 for an early metal's d and 0.7 for a metal's p."}, "notes": ["Our DFT code projects the states on free atoms' orbitals, made orthogonal by Löwdin's method, and our own script averages over energy, so counts and shares are approximate.", "A shell's centre is the mean energy of the middle 80% of its filled states, over all its element's atoms, and its marks are the means around their 10% and 90% points. Its count includes its share of the bonds, so a formally empty shell has one too.", "Energies are from the Fermi level, and states are counted down to −12 eV, or −17 for La 5d, Ge 4s and Ge 4p. A shell may have gaps between its marks, so its centre is a mean and needn't be a level. Weight in a distant band can pull a mark far out, and the centre too.", "Densities of states are of both spins, and are converged to about 5%, except beside narrow peaks and in dips. Those at the Fermi level are averaged over about 0.1 eV, so beside a steep edge they take in its tail.", "The rest of the states lies in shells that aren't named, such as most elements' outer s, or in no orbital, as between the atoms. Most metals' empty p shells aren't projected on, so their neighbours' counts and shares take in part of that weight.", "The d shell of La is wide enough to take in part of the neighbours' states, so its weight in the filled states and at the Fermi level can be too high.", "The f shell of La is empty in the free atom, so its count is mixed in from other states, and its weight in the filled states and at the Fermi level depends much on the projection.", "These states are calculated without spin–orbit coupling, which would split Au 5d."], "values": {"filled_shells": {"La 5d": {"electrons_per_atom": 2.1, "centre_eV": -2.46, "lower_mark_eV": -7.6, "upper_mark_eV": -0.3}, "La 4f": {"electrons_per_atom": 0.2, "centre_eV": -1.94, "lower_mark_eV": -5.7, "upper_mark_eV": -0.2}, "Au 5d": {"electrons_per_atom": 9.5, "centre_eV": -5.12, "lower_mark_eV": -6.2, "upper_mark_eV": -3.5}, "Ge 4s": {"electrons_per_atom": 1.4, "centre_eV": -8.8, "lower_mark_eV": -10.4, "upper_mark_eV": -3.0}, "Ge 4p": {"electrons_per_atom": 3.1, "centre_eV": -2.95, "lower_mark_eV": -6.3, "upper_mark_eV": -0.6}}, "states_at_the_fermi_level_per_eV_per_atom": 0.33, "mean_states_per_eV_per_atom_in_ranges_from_the_fermi_level": {"−1.5 to 0 eV": 0.56, "−0.3 to 0 eV": 0.4, "0 to 0.3 eV": 0.3, "0 to 1.5 eV": 0.35}, "shares_at_the_fermi_level_percent": {"La 5d": 47, "Ge 4p": 27, "Au 5d": 9, "La 4f": 5, "Ge 4s": 2, "the rest": 10}, "states_at_the_fermi_level_per_eV_per_atom_of_its_element": {"La 5d": 0.57, "La 4f": 0.066, "Au 5d": 0.084, "Ge 4s": 0.016, "Ge 4p": 0.24}}, "structure": {"cell": {"a": 26.134, "b": 4.43, "c": 4.367, "beta": 99.57}, "sites": [["La", "2a", 0, 0, 0], ["La", "4i", 0.3499, 0, 0.8514], ["Au", "4i", 0.0947, 0, 0.6009], ["Au", "4i", 0.2509, 0, 0.2484], ["Ge", "4i", 0.1924, 0, 0.6901], ["Ge", "4i", 0.4515, 0, 0.4728]], "relaxed_in": "r²SCAN", "starting_structure": "a calculated one from the Alexandria database"}, "ground_state": {"method": "r²SCAN", "program": "our DFT code", "energy_above_hull_meV_per_atom": 0, "magnetic_order": "none"}, "notes_on_the_results": {"notes": ["Within 1.5 eV of the Fermi level the density of states, per eV and atom and averaged over about 0.1 eV, is highest (0.67) at the upper end of that range. Within 1.5 eV of the Fermi level it is lowest (0.27) at +0.15 eV."]}, "run_times": {"this_property": ["Our DFT code, r²SCAN single point with density of states (11 atoms, 8×8×8 k-mesh, 15×15×15 k-mesh for the density of states): 1.9 min on 16 vCPUs (AMD EPYC)."]}}